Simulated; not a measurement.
{"formula": "ZnSe", "crystal": "ZnSe", "space_group": "F-43m", "property": "how much a point defect lowers the lattice thermal conductivity", "of": {"defect": "C on Se's site", "site": "4c (0.25, 0.25, 0.25)", "charge": -2, "unpaired_electrons": 0, "guest's_distance_from_that_site_in_r²SCAN_Å": 0.0, "masses_amu": {"C": 12.0, "Se": 79.0}, "1e20_per_cm3_as_percent_of_the_atoms": 0.23}, "series": ["Defects on Se's site in ZnSe, at a charge of −2, as scatterers of heat", "C on Se's site in ZnSe, at each charge, as a scatterer of heat", "C on Se's site in different crystals, at a charge of −2, as a scatterer of heat"], "method": {"programs": "VASP 6.6.1 for the forces, phono3py 4.13 for three-phonon scattering and the Boltzmann equation, FourPhonon 1.3 for four-phonon scattering, and our own scripts for the sum over the three lowest branches, isotope scattering (by Tamura's formula), relaxations, force constants and T-matrix", "steps": ["The defect's spin and starting structure were taken from a separate search of ours in VASP, among several structures. By that search's energies in r²SCAN, set against HSE06's band edges, this is its stable charge for Fermi levels from 1.29 to 2.42 eV above the valence-band top, in a gap of 2.42 eV.", "It was relaxed in r²SCAN in supercells of 64 and 216 sites, and from r²SCAN's structure in HSE06 and in PBEsol in 64, each at that method's own lattice constants, in a uniform background charge. Since one k-point can distort a defect in the small supercell, r²SCAN relaxed it there with 4 symmetric ones, and the force that one alone then leaves was taken out of the other two methods' relaxations. Its distances and stretching constants are given for the large supercell in r²SCAN, and for the small one in the other two.", "In each of those, force constants were calculated for the guest and its first neighbours, and for any far-moved or spin-bearing atoms and their neighbours, by moves of ±0.02 Å, with symmetry used for equivalent atoms. HSE06 and PBEsol take the change from the small supercell to the large one from r²SCAN. Further out, to about 11 Å, the change in the force constants comes from the defect's strain and the pure crystal's third-order constants.", "Each phonon's rate of scattering is the T-matrix's, which holds to all orders for one defect in an endless crystal (after Mingo and others, 2010). It's averaged over the defect's orientations, multiplied by the concentration, and added to the phonon's other rates. A rate that is given for a frequency is a weighted mean over the phonons within about 12% of it, each scaled to it as the fourth power (or within about 20% and as the square, for the pure crystal's). So near a sharp resonance it can be far from the rate at that very frequency. Mass and bonds interfere, so their separate parts don't add up to the whole. A resonance here is a frequency at which one scattering channel's phase shift rises through an odd multiple of π/2, where that channel scatters as strongly as it can. It may be sharp or very broad, and is counted only if the shift goes on by at least 0.1π before it falls back. The shifts are found with the crystal's spectrum smoothed over about 0.2% of its highest frequency, so a resonance that needs a sharper feature of that spectrum, such as a flat band's edge, isn't counted. In 200 tests on coarser grids of frequencies and wavevectors, 96% gave the same result within 3%. In the others the lowest resonance moved by up to 60%, or was found on only one grid.", "The pure crystal was relaxed in each method, at 0 K and with no thermal expansion. HSE06's was relaxed in r²SCAN with the hybrid's change in the forces and stress added, as found in a supercell of 64 atoms.", "Its harmonic force constants come from moving each atom by ±0.02 Å, in r²SCAN in a supercell of 216 atoms. HSE06's and PBEsol's are those, plus the method's own difference from r²SCAN in 64 atoms. Each supercell has one k-point, away from Γ, and a cutoff of 420 eV. The dipoles' long-range part has VASP's Born charges in PBEsol, and the electronic permittivity in r²SCAN from our DFT code. It's multiplied by 1.04 in HSE06 and 0.86 in PBEsol, as fitted to their distant force constants.", "Its third- and fourth-order constants were fitted to the forces in small, randomly shaken supercells, in r²SCAN and in PBEsol. HSE06 has no fit of its own. It takes r²SCAN's, with the third order multiplied by 0.97, the ratio of the two methods' cubic forces in one shaken supercell.", "The conductivity is the lattice's alone, with three-phonon, four-phonon and natural isotope scattering, and is a mean over directions unless one is named. Relaxation times were summed over a mesh of 29,791 wavevectors, except in the three lowest branches, which our own script summed over 6,000 distinct ones that crowd towards Γ. There the three- and four-phonon rates are interpolated, with the three-phonon ones near Γ calculated on meshes two and four times as fine. For longer waves than were calculated, both are taken to fall as the square of the frequency. What the full solution of the Boltzmann equation adds to the relaxation times' result was taken from a mesh of 9,261 wavevectors, and the tunnelling between branches was added."], "known_error": "This method missed our pass mark against measurements at 300 K. For 11 impurities that give few free carriers, r²SCAN's added thermal resistivity is typically off by a factor of 1.6, either way, where the mark was 1.5. The worst three are off by 2.5 to 3, and the conductivity itself typically by 22%. Of 21 pairs of their samples that differ clearly, 15 are in the right order. A twelfth impurity gave no result. It's much worse for dopants that give free carriers. For five in Si, 3C-SiC and GaN, the measured added resistivity is typically four times r²SCAN's, and can be far more, probably because the carriers' own scattering is left out. So these values aren't those of a crystal with that many free carriers. The change in the force constants is cut off beyond the nearest atoms, in every method alike. Against r²SCAN's own forces for a frozen sound wave, on ten dopants, that put the bonds' part of the scattering off by about 10% in the middle of the acoustic band, and by a typical factor of 1.5 (2.7 at worst) at the lowest frequencies tested, either way. Against published calculations of 12 defects, r²SCAN's added resistivity is within 40% for nine. For three shallow dopants it's about two to four times smaller than theirs, which we haven't explained."}, "results": {"r²SCAN": {"mean_conductivity_at_300_K_without_free_carriers_W_per_m_K": {"pure": 18.6, "1e17 per cm³": 18.6, "1e18 per cm³": 18.5, "1e19 per cm³": 17.9, "1e20 per cm³": 14.4, "1e21 per cm³": 7.95}, "defects_per_cm3_that_lower_it_by": {"a tenth": 3e+19, "half": 6e+20}, "with_1e20_defects_per_cm3": {"fall_at_300_K_percent": 23, "added_thermal_resistivity_at_300_K_m_K_per_kW": 16, "conductivity_at_300_K_with_part_of_the_scattering_W_per_m_K": {"the change of mass alone": 17.0, "the change of the bonds alone": 14.5}, "other_conductivities_W_per_m_K": {"at 200 K": {"pure": 30.1, "with_defects": 21.2}, "at 400 K": {"pure": 13.2, "with_defects": 10.8}, "at 600 K": {"pure": 8.05, "with_defects": 7.08}, "with boundaries that limit free paths to 20 nm, at 300 K": {"pure": 4.23, "with_defects": 3.32}, "with boundaries that limit free paths to 100 nm, at 300 K": {"pure": 8.59, "with_defects": 6.31}, "with boundaries that limit free paths to 1000 nm, at 300 K": {"pure": 14.4, "with_defects": 10.6}}, "below_which_half_of_the_heat_is_carried_by_relaxation_times_at_300_K": {"frequency_THz": {"pure": 1.4}, "free_path_nm": {"pure": 110}}, "mean_scattering_rates_of_phonons_at_300_K_per_ns": {"0.5 THz": {"by_the_defects": 0.043, "by_their_mass_alone": 0.018, "by_their_bonds_alone": 0.027, "in_the_pure_crystal": 4.4}, "1 THz": {"by_the_defects": 0.74, "by_their_mass_alone": 0.3, "by_their_bonds_alone": 0.54, "in_the_pure_crystal": 9.2}, "1.5 THz": {"by_the_defects": 5.3, "by_their_mass_alone": 1.8, "by_their_bonds_alone": 6.9, "in_the_pure_crystal": 32}, "2 THz": {"by_the_defects": 52, "by_their_mass_alone": 7.8, "by_their_bonds_alone": 54, "in_the_pure_crystal": 72}}}, "lowest_resonance": {"frequency_THz": 3.1}, "the_guest's_neighbours": [{"to": "4 Zn", "distance_Å": 1.95, "stretching_constant_eV_per_Å2": 10.2}], "Se's_neighbours_in_the_pure_crystal": [{"to": "4 Zn", "distance_Å": 2.45, "stretching_constant_eV_per_Å2": 3.9}], "principal_stiffnesses_against_moving_that_atom_alone_eV_per_Å2": {"C": [16.6, 16.6, 16.6], "Se in the pure crystal": [8.8, 8.8, 8.8]}}, "HSE06": {"mean_conductivity_at_300_K_without_free_carriers_W_per_m_K": {"pure": 17.9, "1e17 per cm³": 17.9, "1e18 per cm³": 17.8, "1e19 per cm³": 17.1, "1e20 per cm³": 13.6, "1e21 per cm³": 7.38}, "defects_per_cm3_that_lower_it_by": {"a tenth": 2.8e+19, "half": 5.5e+20}, "with_1e20_defects_per_cm3": {"fall_at_300_K_percent": 24, "added_thermal_resistivity_at_300_K_m_K_per_kW": 18, "conductivity_at_300_K_with_part_of_the_scattering_W_per_m_K": {"the change of mass alone": 16.3, "the change of the bonds alone": 13.5}, "other_conductivities_W_per_m_K": {"at 200 K": {"pure": 29.0, "with_defects": 20.0}, "at 400 K": {"pure": 12.7, "with_defects": 10.3}, "at 600 K": {"pure": 7.69, "with_defects": 6.72}, "with boundaries that limit free paths to 20 nm, at 300 K": {"pure": 4.2, "with_defects": 3.26}, "with boundaries that limit free paths to 100 nm, at 300 K": {"pure": 8.48, "with_defects": 6.14}, "with boundaries that limit free paths to 1000 nm, at 300 K": {"pure": 14.0, "with_defects": 10.2}}, "below_which_half_of_the_heat_is_carried_by_relaxation_times_at_300_K": {"frequency_THz": {"pure": 1.5}, "free_path_nm": {"pure": 100}}, "mean_scattering_rates_of_phonons_at_300_K_per_ns": {"0.5 THz": {"by_the_defects": 0.049, "by_their_mass_alone": 0.018, "by_their_bonds_alone": 0.033, "in_the_pure_crystal": 4.5}, "1 THz": {"by_the_defects": 0.79, "by_their_mass_alone": 0.32, "by_their_bonds_alone": 0.64, "in_the_pure_crystal": 9.8}, "1.5 THz": {"by_the_defects": 5.5, "by_their_mass_alone": 1.8, "by_their_bonds_alone": 8.1, "in_the_pure_crystal": 32}, "2 THz": {"by_the_defects": 53, "by_their_mass_alone": 7.9, "by_their_bonds_alone": 56, "in_the_pure_crystal": 69}}}, "lowest_resonance": {"frequency_THz": 3.1}, "the_guest's_neighbours": [{"to": "4 Zn", "distance_Å": 1.96, "stretching_constant_eV_per_Å2": 9.5}], "Se's_neighbours_in_the_pure_crystal": [{"to": "4 Zn", "distance_Å": 2.47, "stretching_constant_eV_per_Å2": 3.8}], "principal_stiffnesses_against_moving_that_atom_alone_eV_per_Å2": {"C": [16.4, 16.4, 16.4], "Se in the pure crystal": [8.6, 8.6, 8.6]}}, "PBEsol": {"mean_conductivity_at_300_K_without_free_carriers_W_per_m_K": {"pure": 18.7, "1e17 per cm³": 18.7, "1e18 per cm³": 18.6, "1e19 per cm³": 18.1, "1e20 per cm³": 15.0, "1e21 per cm³": 8.42}, "defects_per_cm3_that_lower_it_by": {"a tenth": 3.9e+19, "half": 7.3e+20}, "with_1e20_defects_per_cm3": {"fall_at_300_K_percent": 20, "added_thermal_resistivity_at_300_K_m_K_per_kW": 13, "conductivity_at_300_K_with_part_of_the_scattering_W_per_m_K": {"the change of mass alone": 17.2, "the change of the bonds alone": 15.4}, "other_conductivities_W_per_m_K": {"at 200 K": {"pure": 30.5, "with_defects": 22.5}, "at 400 K": {"pure": 13.2, "with_defects": 11.2}, "at 600 K": {"pure": 7.96, "with_defects": 7.18}, "with boundaries that limit free paths to 20 nm, at 300 K": {"pure": 3.87, "with_defects": 3.16}, "with boundaries that limit free paths to 100 nm, at 300 K": {"pure": 7.84, "with_defects": 6.07}, "with boundaries that limit free paths to 1000 nm, at 300 K": {"pure": 13.8, "with_defects": 10.7}}, "below_which_half_of_the_heat_is_carried_by_relaxation_times_at_300_K": {"frequency_THz": {"pure": 1.2}, "free_path_nm": {"pure": 190}}, "mean_scattering_rates_of_phonons_at_300_K_per_ns": {"0.5 THz": {"by_the_defects": 0.05, "by_their_mass_alone": 0.02, "by_their_bonds_alone": 0.032, "in_the_pure_crystal": 3.9}, "1 THz": {"by_the_defects": 0.86, "by_their_mass_alone": 0.35, "by_their_bonds_alone": 0.61, "in_the_pure_crystal": 8.0}, "1.5 THz": {"by_the_defects": 8.3, "by_their_mass_alone": 2.2, "by_their_bonds_alone": 9.5, "in_the_pure_crystal": 42}, "2 THz": {"by_the_defects": 64, "by_their_mass_alone": 11, "by_their_bonds_alone": 63, "in_the_pure_crystal": 100}}}, "lowest_resonance": {"frequency_THz": 2.9}, "the_guest's_neighbours": [{"to": "4 Zn", "distance_Å": 1.94, "stretching_constant_eV_per_Å2": 9.7}], "Se's_neighbours_in_the_pure_crystal": [{"to": "4 Zn", "distance_Å": 2.44, "stretching_constant_eV_per_Å2": 4.1}], "principal_stiffnesses_against_moving_that_atom_alone_eV_per_Å2": {"C": [16.2, 16.2, 16.2], "Se in the pure crystal": [8.8, 8.8, 8.8]}}}, "agreement": "At 300 K, 1e20 of these defects per cm³ lower the mean conductivity by 23% in r²SCAN, 24% in HSE06 and 20% in PBEsol. So the methods roughly agree on the added resistivity, whose largest value is 1.35 times the smallest. Beside that of the Se that it replaces, the guest's mean stiffness is 89% higher in r²SCAN, 90% higher in HSE06 and 85% higher in PBEsol. In every method the change of the bonds alone scatters more than that of mass. The lowest resonance is at 3.1 THz in r²SCAN, 3.1 THz in HSE06 and 2.9 THz in PBEsol.", "structure": {"host": {"cell_in_Å": {"r²SCAN": {"a": 5.667}, "HSE06": {"a": 5.701}, "PBEsol": {"a": 5.64}}, "sites_in_r²SCAN": [["Zn", "4a", 0.0, 0.0, 0.0], ["Se", "4c", 0.25, 0.25, 0.25]], "starting_structure": "a measured one from the Crystallography Open Database"}, "the_guest's_place_in_r²SCAN_as_fractions_of_the_cell": [0.25, 0.25, 0.25], "nearby_atoms_in_r²SCAN_in_Å_from_the_guest_with_x_along_a_and_y_in_the_plane_of_a_and_b": [["C", 0.0, 0.0, 0.0], ["Zn", -1.12, -1.12, -1.13], ["Zn", 1.12, 1.12, -1.12], ["Zn", 1.13, -1.12, 1.12], ["Zn", -1.12, 1.13, 1.12], ["Se", 2.79, 2.79, -0.03], ["Se", -2.78, -2.78, -0.03], ["Se", -2.79, -0.03, -2.79], ["Se", 0.03, 2.78, -2.79], ["Se", 2.79, -0.03, 2.78], ["Se", 0.03, -2.79, 2.78], ["Se", 2.79, -2.79, 0.03], ["Se", -0.03, -2.79, -2.79], ["Se", 2.78, 0.03, -2.79], ["Se", -2.79, 2.79, 0.03], ["Se", -2.78, 0.03, 2.78], ["Se", -0.03, 2.79, 2.78]]}, "notes": {"on all the methods": ["These values are for this defect alone, spread at random, with no clusters or precipitates. The higher concentrations may be far more than the crystal can dissolve.", "A charged defect comes with free carriers or with other defects that balance its charge, and their own scattering is left out, as is any heat that carriers conduct. For a shallow dopant, the free carriers can scatter more than the dopant does.", "The charge's pull on the ions is included only within the supercell. In 16 tests in r²SCAN, carrying it on to 11 Å by Coulomb's law typically raised the added resistivity by about 10% (from −4 to +21%), so it's probably a little low here, unless other charges screen that pull. The rates at the lowest frequencies typically rose by half, and at most nearly threefold, while some others fell. In 56 more tests it moved the lowest resonance by over 10% in about a tenth, and at most by a factor of two.", "Spin–orbit coupling is left out.", "In r²SCAN, the added resistivity at 1e20 per cm³ changes by 1.8% without the finest mesh of wavevectors, by relaxation times.", "The pure crystal's own force constants and scattering rates were calculated once beforehand, in 722 core-hours, which the runs below leave out.", "VASP prints its BRMIX warning once in a charged cell's first, rough run, since that starts from neutral atoms' density. That one is harmless."]}, "run_times": ["r²SCAN relaxation in VASP, 2 runs (64 to 216 atoms): 1,275 to 3,578 s each on 32 vCPUs (Intel Xeon).", "r²SCAN relaxation in VASP (64 atoms): 164 s on 16 vCPUs (AMD EPYC).", "r²SCAN force constants in VASP, 2 runs (64 atoms): 1,007 to 1,219 s each on 16 vCPUs (AMD EPYC).", "the change in the force constants, and the supercell's stability, 8 runs: 1 to 2 s each on 4 vCPUs (AMD EPYC, Intel Xeon).", "r²SCAN force constants in VASP, 3 runs (216 atoms): 6,145 to 8,637 s each on 32 vCPUs (AMD EPYC, Intel Xeon).", "the T-matrix, and the Boltzmann equation in phono3py, 3 runs: 296 to 465 s each on 16 vCPUs (AMD EPYC, Intel Xeon).", "the scattering's phase shifts, for any resonances, 3 runs: 95 to 102 s each on 16 vCPUs (AMD EPYC).", "HSE06 relaxation in VASP (64 atoms): 659 s on 32 vCPUs (AMD EPYC).", "HSE06 force constants in VASP, 3 runs (64 atoms): 1,403 to 2,188 s each on 32 vCPUs (AMD EPYC).", "PBEsol relaxation in VASP (64 atoms): 223 s on 16 vCPUs (AMD EPYC).", "PBEsol force constants in VASP (64 atoms): 1,112 s on 16 vCPUs (AMD EPYC)."]}